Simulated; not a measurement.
{"formula": "Pt12InSb3", "space_group": "Fmm2", "property": "Bader charges", "method": {"name": "r²SCAN, with Bader's analysis of the density", "program": "our DFT code", "known_error": "In our tests on over 100 crystals, our DFT code's and VASP's mean charges of an element differed by 0.01 e in the median, and by about 0.3 e at most, in perchlorates, where our DFT code's match a calculation with all the electrons."}, "notes": ["Sites are numbered by element in the order of the structure's list, and are given only where an element's atoms differ by 0.05 e or more.", "A Bader charge is not an oxidation state: in a salt it's usually smaller, and in an alloy it also counts how the atoms share the space.", "Our own script averages the atoms' charges, and gives any maximum of the density on a bond between two like atoms of a non-metal or metalloid to those atoms.", "Electrons between the atoms, as in an electride, count as an atom's unless the density has a maximum there.", "The values leave out spin–orbit coupling."], "structure": {"cell": {"a": 5.61, "b": 5.665, "c": 33.893}, "sites": [["Pt", "4a", 0, 0, 0], ["Pt", "4a", 0, 0, 0.1187], ["Pt", "4a", 0, 0, 0.2402], ["Pt", "4a", 0, 0, 0.3611], ["Pt", "8b", 0.25, 0.25, 0.0591], ["Pt", "8b", 0.25, 0.25, 0.1799], ["Pt", "8b", 0.25, 0.25, 0.3009], ["Pt", "8c", 0, 0.2457, 0.9295], ["In", "4a", 0, 0, 0.7411], ["Sb", "4a", 0, 0, 0.4946], ["Sb", "4a", 0, 0, 0.6211], ["Sb", "4a", 0, 0, 0.8613]], "relaxed_in": "r²SCAN", "starting_structure": "a calculated one from the Alexandria database"}, "values": {"mean_charges_e": {"Pt": -0.36, "In": 1.14, "Sb": 1.04}, "charges_of_unlike_sites_e": {"Pt1": -0.43, "Pt2": -0.38, "Pt3": -0.4, "Pt4": -0.42, "Pt5": -0.3, "Pt6": -0.37, "Pt7": -0.36, "Pt8": -0.29, "Sb1": 1.01, "Sb2": 1.1, "Sb3": 1.03}, "mean_basin_volumes_Å3": {"Pt": 17.5, "In": 12.9, "Sb": 15.5}}, "ground_state": {"method": "r²SCAN", "program": "our DFT code", "energy_above_hull_meV_per_atom": 61, "magnetic_order": "none"}, "run_times": {"this_property": ["Our DFT code, r²SCAN single point with Bader charges (16 atoms, 324 k-points): 24 s on 16 vCPUs (AMD EPYC)."]}}